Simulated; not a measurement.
{"formula": "Fe2NbAl", "space_group": "Fm-3m", "property": "Seebeck coefficient against doping and temperature", "of": {"carriers": "holes"}, "method": {"name": "Boltzmann equation at a constant relaxation time, on HSE06's bands with spin–orbit coupling", "program": "The DFT code and BoltzTraP2 26.3.1", "known_error": "In our tests on 16 doped crystals with gaps under 1 eV in r²SCAN, it missed 66 measured coefficients by 20 μV/K in the median, and nine in ten by under 70. Our tests had bands that were fitted to HSE06's levels at fewer k-points."}, "notes": ["In an intermetallic compound of a transition metal, HSE06 can make the gap far too wide.", "Each mass is that of one parabolic band with as many holes and the same conductivity or Seebeck coefficient.", "While one sign of carrier conducts, the coefficient depends on how the relaxation time changes with energy, and not on its length. The second set of values has scattering in proportion to the density of states, which in doped crystals missed measurements by more, nearly always falling short, and sometimes had the wrong sign.", "Doping only moves the Fermi level in the static crystal's bands, which is crude at 10²¹ per cm³. Phonon drag and polarons are left out, and whether the crystal can be so doped or so heated isn't calculated.", "The remaining notes are on the crystal's structure and ground state.", "r²SCAN puts the magnetic metals Cr, Fe and Co too low in energy beside many of their compounds, so one that has been made can seem unstable, most of all where that element is among its competing phases.", "In an intermetallic compound, boride, carbide or silicide of a transition metal, the gap in r²SCAN can be too wide as well as too narrow."], "values": {"net_doping_per_cm3": [1e+18, 1e+19, 1e+20, 1e+21], "seebeck_coefficient_microvolt_per_K": {"300 K": [430, 240, 100, 40], "600 K": [549, 354, 183, 82], "900 K": [627, 437, 253, 124]}, "seebeck_coefficient_with_scattering_by_density_of_states_microvolt_per_K": {"300 K": [373, 183, 37, -12], "600 K": [464, 269, 95, -4], "900 K": [519, 332, 147, 15]}, "conductivity_over_relaxation_time_1e18_per_ohm_m_s": {"300 K": [0.093, 0.91, 8.2, 56], "600 K": [0.081, 0.81, 7.5, 52], "900 K": [0.068, 0.67, 6.4, 46]}, "undoped_seebeck_coefficient_microvolt_per_K": {"600 K": -103, "900 K": -78}, "undoped_seebeck_coefficient_with_scattering_by_density_of_states_microvolt_per_K": {"600 K": -313, "900 K": -278}, "undoped_conductivity_over_relaxation_time_1e18_per_ohm_m_s": {"600 K": 0.00012, "900 K": 0.0086}, "undoped_carriers_of_each_sign_per_cm3": {"600 K": 670000000000000.0, "900 K": 5.5e+16}, "fermi_level_below_the_valence_band_top_eV": {"300 K": [-0.06, 0.0, 0.11, 0.34], "600 K": [-0.19, -0.07, 0.08, 0.32], "900 K": [-0.35, -0.17, 0.02, 0.27]}, "conductivity_mass_in_electron_masses": {"300 K": [0.3, 0.31, 0.34, 0.5], "600 K": [0.35, 0.35, 0.38, 0.54], "900 K": [0.42, 0.42, 0.44, 0.62]}, "seebeck_mass_in_electron_masses": {"300 K": [0.61, 0.62, 0.77, 1.3], "600 K": [0.77, 0.78, 0.89, 1.4], "900 K": [0.99, 1.0, 1.1, 1.6]}, "highest_power_factor_over_relaxation_time_1e10_W_per_m_K2_s": {"300 K": 9.2, "600 K": 35, "900 K": 71}, "doping_at_that_power_factor_per_cm3": {"300 K": 3e+20, "600 K": 1e+21, "900 K": 1e+21}, "seebeck_coefficient_at_that_power_factor_microvolt_per_K": {"300 K": 70, "600 K": 82, "900 K": 124}, "with_a_coefficient_of_at_least_100_microvolt_per_K": {"highest_power_factor_over_relaxation_time_1e10_W_per_m_K2_s": {"300 K": 8.1, "600 K": 33}, "doping_at_that_power_factor_per_cm3": {"300 K": 1e+20, "600 K": 5e+20}, "seebeck_coefficient_at_that_power_factor_microvolt_per_K": {"300 K": 101, "600 K": 100}}, "gap_of_these_bands_eV": 1.12}, "structure": {"cell": {"a": 5.875}, "sites": [["Fe", "8c", 0.25, 0.25, 0.25], ["Nb", "4a", 0, 0, 0], ["Al", "4b", 0.5, 0.5, 0.5]], "relaxed_in": "r²SCAN", "starting_structure": "a calculated one from the Open Quantum Materials Database"}, "ground_state": {"method": "r²SCAN", "program": "dft", "energy_above_hull_meV_per_atom": 18, "magnetic_order": "none"}, "notes_on_the_results": {"notes": ["HSE06's levels were calculated at every k-point. A rough fit to them, from r²SCAN's bands, served only to choose the first of those k-points.", "The bands have a gap of 1.12 eV, against a gap of 0.55 eV in r²SCAN with spin–orbit coupling.", "Within 0.3 eV of their top, the valence bands have maxima at X (3 valleys), at X (3 valleys, 0.12 eV lower) and at Γ (one valley, 0.30 eV lower). Valleys with a barrier of under 15 meV between them count as one. Where two bands cross, the interpolation can make the crossing look like a valley.", "The sums count the calculated bands' states within 1.2 eV of the band edges, with BoltzTraP2's limit on the Fermi function's argument (fd._FD_XMAX) set to 60. For the second set, our script finds the mean squared velocity at each energy in bins of 0.005 meV, on up to eight randomly shifted k-meshes.", "BoltzTraP2 interpolated the bands from 82 k-points that symmetry leaves distinct, and misses further points near the edges by about 1 meV. As a check, the sums were repeated with those further points in the interpolation, with other random shifts. That changes the given tables of Seebeck coefficients and conductivities by 1% or less, with a coefficient's size taken as at least 86 μV/K and at most 500.", "At 900 K and light doping, the undoped crystal's own electrons and holes shrink the second set's values. Those values then hang on the gap.", "The undoped values hang on the gap, and the coefficient above all on the assumption that electrons and holes have the same relaxation time. At 600 and 900 K they hold only for a perfect crystal, since a real one's defects can outnumber so few carriers. At 300 K so few carriers cross the gap that they aren't given.", "The highest power factor is sought among the dopings of 10¹⁷ to 10²¹ per cm³ that give the coefficient the carriers' own sign, and leave the Fermi level within 0.5 eV of the gap. At 600 and 900 K it is still rising at one of those limits. At 300 and 600 K its coefficient is under 100 μV/K in size, so the carriers' own conduction of heat would leave a poor thermoelectric."]}, "run_times": {"this_property": ["r²SCAN+SOC single point with band energies, 8 runs (4 atoms, 7×7×7 k-mesh): from 7 s (bands at 3 k-points) to 13 s (bands at 102 k-points) on 4 vCPUs, summing to 74 s.", "Gaussian-process model of a hybrid's correction to the bands, 5 runs: 1 to 2 s each on 4 vCPUs, summing to 7 s.", "HSE06+SOC single point with band energies, 4 runs (4 atoms, 5×5×5 k-mesh, light settings): from 19 s (bands at 20 k-points) to 23 s (bands at 28 k-points) on 16 vCPUs (AMD EPYC), summing to 85 s.", "HSE06+SOC single point with band energies, 2 runs (4 atoms, 5×5×5 k-mesh, light settings): 59 s (bands at 166 k-points) and 62 s (bands at 5 k-points) on 16 vCPUs (Intel Xeon).", "BoltzTraP2, band interpolation and Boltzmann transport, 2 runs (4 atoms, 6 bands): 26 s (82 irreducible k-points) and 28 s (110 irreducible k-points) on 4 vCPUs (AMD EPYC).", "BoltzTraP2, band interpolation and search for valleys (4 atoms, 6 bands, 82 irreducible k-points): 19 s on 4 vCPUs (AMD EPYC).", "Together these used 65 vCPU-minutes."]}}